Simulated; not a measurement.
{"formula": "Li6NBr3", "space_group": "Ibca", "property": "point defect", "of": {"defect": "Si on N's site", "site": ["N", "8a", 0, 0, 0]}, "method": {"name": "r²SCAN supercell at one k-point, searched from several starting structures in PBEsol, corrected for its size, and set against HSE06's band edges", "program": "VASP 6.6.1, with our DFT code for the band edges and the permittivity, and pydefect 0.10.1 for the correction", "known_error": "Twenty-four acceptors' levels were 0.26 eV from measured ones on average, and mostly too deep; formation energies were 0.5 eV off for Schottky and Frenkel pairs, nearly all in halides, and a like calculation of neutral oxygen vacancies was 0.8 eV off."}, "notes": ["Each charge's spin was chosen at a k-point that splits degenerate levels, and in PBEsol unless another came close there, so a higher one may be the true one. Only the nearest neighbours are listed, so longer bonds may be left out.", "The remaining notes are on the crystal's structure and ground state.", "The gap in r²SCAN is typically 20 to 30% too narrow, by our tests."], "caution": "Some of these results are doubtful; see the notes after them.", "values": {"stable_charges": null, "transition_levels": null, "formation_energy_with_fermi_level_at_valence_band_top_eV": null, "formation_energy_with_fermi_level_in_mid_gap_eV": null}, "structure": {"cell": {"a": 11.409, "b": 11.508, "c": 22.569}, "sites": [["Li", "16f", 0.0649, 0.1058, 0.0578], ["Li", "16f", 0.1066, 0.1114, 0.4646], ["Li", "16f", 0.1123, 0.0667, 0.9465], ["Li", "16f", 0.1358, 0.142, 0.2191], ["Li", "16f", 0.1462, 0.1792, 0.8067], ["Li", "16f", 0.1839, 0.1442, 0.6934], ["N", "8a", 0, 0, 0], ["N", "8b", 0.25, 0.25, 0.25], ["Br", "8c", 0.4713, 0, 0.25], ["Br", "8d", 0.25, 0.2306, 0], ["Br", "8e", 0, 0.25, 0.1368], ["Br", "8e", 0, 0.25, 0.3857], ["Br", "16f", 0.231, 0.0102, 0.127]], "relaxed_in": "r²SCAN", "starting_structure": "a calculated one from the Materials Project"}, "ground_state": {"method": "r²SCAN", "program": "our DFT code", "energy_above_hull_meV_per_atom": 8, "magnetic_order": "none"}, "notes_on_the_results": {"notes": ["Charges from +3 to −1 were calculated, in a supercell of 80 atoms whose images lie 11.4 Å apart. There, at one mean-value k-point, away from Γ, VASP relaxed 18 defect structures with PBEsol, and then, with r²SCAN, the best at each charge that the defect held. A relaxation stops, often at its first step in the second functional, once it is predicted to gain under 4 meV more in the first or 8 meV in the second, and that gain is counted. One that runs out of steps may have up to 50 meV left. The size correction (after Kumagai and Oba) uses a static permittivity of 8.0 to 8.2 by axis. Of two sites it is on the one that is lowest at a charge of −1, by 0.23 eV in PBEsol. Its other charges were started only there, and on another site its levels may differ.", "The band edges are HSE06's, by our DFT code, 3.5 eV apart. Aligned by the mean electrostatic potential, HSE06's valence-band top lies 0.59 eV below r²SCAN's, and its conduction-band bottom 0.03 eV above r²SCAN's, whose gap is 2.86 eV with the supercell's settings. Unless it is said below, a deep level stays put while those edges move, so its depth changes by that edge's shift.", "The defect's levels aren't settled, since at a charge of +3 the whole cell rearranged. Started from the same rearrangement, the perfect supercell gains nothing that matters in PBEsol, so the rearrangement is the defect's own, and reaches too far for this cell.", "The study goes on without counting those runs of the defect, so none of the numbers below is settled. As the Fermi level rises through the gap, the defect's charge goes from +2 to +1, then 0, then −1. (+2/+1) lies 0.27 eV above the valence-band top and 3.22 eV below the conduction-band bottom. (+1/0) lies 1.45 eV above the valence-band top and 2.03 eV below the conduction-band bottom. (0/−1) lies 2.87 eV above the valence-band top and 0.62 eV below the conduction-band bottom. A missing state could only deepen the acceptor level.", "At a charge of −1, it has 6 Li at 2.35 to 2.39 Å, where N had 6 Li at 1.93 Å. At a charge of 0, with one unpaired electron and 69% of the atoms' spin on one Si, it has 6 Li at 2.44 to 2.50 Å, where N had 6 Li at 1.93 Å. At a charge of +1, with two unpaired electrons and 67% of the atoms' spin on one Si, it has 6 Li at 2.54 to 2.60 Å, where N had 6 Li at 1.93 Å, and 6 Li atoms have moved 0.7 to 0.8 Å away from the defect's site. At a charge of +2, with three unpaired electrons and 65% of the atoms' spin on one Si, it has 6 Li at 2.67 to 2.80 Å, where N had 6 Li at 1.93 Å, and 6 Li atoms have moved 0.8 to 0.9 Å away from the defect's site.", "Formation energy, not settled: 3.38 eV with the Fermi level in mid-gap (1.66 eV at the valence-band top and 2.76 eV at the conduction-band bottom), under the conditions of growth that favour the defect most, with chemical potentials, counted from the elements at 0 K, of −2.13 eV for Si and −1.98 eV for N, in equilibrium with elemental Li, solid LiBr from the Materials Project, solid Li₅NBr₂ from the Materials Project and solid Li₅SiN₃ from our own calculations. These energies put the crystal 8 meV per atom above its competing phases of other formulas, which is within the functional's error, so it is taken as level with them, which narrows the chemical potentials' range or fixes them.", "At a charge of −1 the defect can capture a hole from the valence-band top, which frees 2.87 eV. Its luminescence isn't settled, since its levels aren't, so these numbers are only for information. The atoms then move, by 3.1 amu^½ Å in mass-weighted distance, and give 0.72 eV to phonons, so the emission peaks at 2.15 eV. Of that relaxation, 0.32 eV is the correction for the cell's size, mostly for the ions' polarisation beyond it. The motion and its forces are only those within the cell. By the forces that set off that motion, the phonons' mean energy is 43 meV, and so the Huang–Rhys factor is 17. That makes the band 0.41 eV wide at half its height in the cold, and 0.50 eV at 300 K. The two states' parabolas cross 1.6 eV up, which is the classical barrier to capture without light. Any error in HSE06's gap passes into these energies.", "At a charge of +3 at least one starting structure didn't settle, or rearranged the whole cell, and is left out. That near the valence-band top, and at so high a charge, (+2/+1) may not lie in the gap at all, given the error of the correction for the cell's size.", "These further numbers aren't settled. Another state at a charge of +3 isn't counted, since the whole cell rearranged. If it is counted, then by r²SCAN's own states, at +3, +2, +1, 0 and −1, (+3/+1) lies 0.78 eV above the valence-band top."]}, "run_times": {"this_property": ["Our DFT code, r²SCAN single point (80 atoms, 9 k-points): 12 s on 16 vCPUs (AMD EPYC).", "Our DFT code, HSE06 single point (80 atoms, 4 k-points): 5.3 min on 32 vCPUs (AMD EPYC).", "Our DFT code, r²SCAN single point with band energies (80 atoms, 16 k-points, bands at 4 k-points): 20 s on 16 vCPUs (AMD EPYC).", "Our DFT code, r²SCAN DFPT Γ-point phonons, permittivity and Born charges with their ground state (80 atoms, 16 k-points, further k-points of its own for the field's response): 9.6 min on 16 vCPUs (AMD EPYC).", "pydefect, finite-size charge corrections, 21 runs: 2 to 4 s each on 4 vCPUs (AMD EPYC), summing to 57 s.", "Its runs, timed or not, include those on the perfect crystal, and any on an element, but not those behind its hull of competing phases."]}}